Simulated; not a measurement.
{"formula": "MoSe2Cl12", "space_group": "Fdd2", "property": "relaxed structure and formation energy", "method": {"name": "r²SCAN+U+rVV10 (U = 2.7 eV on Mo)", "program": "dft", "known_error": "On oxides and halides with a U in our tests, it missed measured formation enthalpies by 0.03 eV per atom and volumes by 2% on average. Its competing phases and elements may have used any of our builds. Put on one zero, their energies agreed within 0.13 meV per atom in nine of ten, but about one magnetic run in fifty ended in another state."}, "notes": ["A learned potential took the relaxation's first steps, and DFT finished it. No distortion of lower symmetry was looked for, except any that an order of spins or orbitals brings, so the crystal may be unstable against one.", "The hull is built from a list of measured and predicted phases of these elements, in the same method. Most of those were relaxed by a learned potential and then loosely by DFT, which in a few left the potential's cell as it was.", "The energies of the metals with a U, and of O₂, F₂ and Cl₂, each have a shift that is fitted to measured formation enthalpies.", "A label such as Cl1 counts that element's sites, in the structure's order.", "The formation energy is relative to Mo's fitted energy, trigonal Se and Cl₂'s fitted energy.", "Our list of phases has no other structure of this formula, so none was compared.", "r²SCAN+U+rVV10 can choose the wrong magnetic order, or give one to a crystal that really has none."], "caution": "Some of these results are doubtful; see the notes after them.", "values": {"formation_energy_eV_per_atom": -0.651, "energy_above_hull_meV_per_atom": 0, "band_gap_eV": 1.21, "gap_is_direct": true, "least_direct_gap_eV": 1.21, "density_g_per_cm3": 2.94, "volume_Å3_per_atom": 25.56, "magnetic_order": "ferromagnetic", "kind_of_order_is_decided_in_this_method": false, "net_moment_μB_per_formula_unit": 2.0, "dimensions_of_bonding": 0, "is_polar": true, "nearest_neighbours_Å": {"Se–Cl": 2.17, "Mo–Cl": 2.37}, "neighbours": {"Mo": "6 Cl (2 at 2.37, 2 at 2.39 and 2 at 2.44 Å) [MoCl₆ octahedron]", "Se": "6 Cl (3 at 2.17 to 2.21 and 3 at 2.72 to 2.86 Å) [SeCl₃ trigonal pyramid]", "Cl1, Cl2 and Cl5": "1 Se at 2.17 to 2.21 Å", "Cl3 and Cl4": "1 Mo at 2.39 to 2.44 Å and 1 Se at 2.72 to 2.86 Å (Mo–Cl–Se 96 to 98°)", "Cl6": "1 Mo at 2.37 Å"}, "lowest_mixture_of_other_formulas": [{"formula": "SeCl4", "space_group": "C2/c", "share_of_atoms": 0.667, "formation_energy_eV_per_atom": -0.433, "structure_is_from": "the Materials Project"}, {"formula": "MoCl5", "space_group": "P-1", "share_of_atoms": 0.2, "formation_energy_eV_per_atom": -0.9, "structure_is_from": "the Materials Project"}, {"formula": "MoCl3", "space_group": "C2/m", "share_of_atoms": 0.133, "formation_energy_eV_per_atom": -1.308, "structure_is_from": "the Materials Project"}], "energy_above_that_mixture_meV_per_atom": -8}, "measured": ["Measured at an unlisted temperature: a = 11.538 Å, b = 12.677 Å and c = 21.474 Å (Beck et al., Zeitschrift für anorganische und allgemeine Chemie, 1996; COD 2002778). The relaxed volume is 2.3% smaller. In the measured cell, the relaxed fractional coordinates put every atom within 0.09 Å of its measured place.", "Measured: volume 26.17 Å³/atom (diffraction)."], "structure": {"cell": {"a": 11.507, "b": 12.526, "c": 21.282}, "sites": [["Mo", "8a", 0, 0, 0], ["Se", "16b", 0.0086, 0.2208, 0.5817], ["Cl", "16b", 0.1162, 0.1652, 0.5038], ["Cl", "16b", 0.1206, 0.1595, 0.6577], ["Cl", "16b", 0.1191, 0.1609, 0.9997], ["Cl", "16b", 0.1199, 0.4248, 0.5801], ["Cl", "16b", 0.12, 0.4059, 0.079], ["Cl", "16b", 0.1207, 0.4196, 0.4231]], "relaxed_in": "r²SCAN+U+rVV10 (U = 2.7 eV on Mo)", "before_relaxation": {"source": "a measured one from the Crystallography Open Database", "space_group": "Fdd2", "cell": {"a": 11.538, "b": 12.677, "c": 21.474}, "sites": [["Mo", "8a", 0, 0, 0], ["Se", "16b", 0.0085, 0.2208, 0.5808], ["Cl", "16b", 0.1134, 0.1673, 0.5041], ["Cl", "16b", 0.1168, 0.1563, 0.6538], ["Cl", "16b", 0.1173, 0.1564, 0.9987], ["Cl", "16b", 0.1189, 0.4265, 0.5792], ["Cl", "16b", 0.12, 0.4006, 0.0768], ["Cl", "16b", 0.1209, 0.4223, 0.4246]]}}, "notes_on_the_results": {"notes": ["The lowest orders that were compared lie within 1 meV per magnetic atom of each other, so in this method the crystal would order only below about 10 K, if at all, unless other pairs of spins couple more strongly.", "Through its 6 Cl, Mo shares edges with 2 Se, and corners with 2 Se. Through its 6 Cl, Se shares an edge with 1 Mo, and a corner with 1 Mo.", "The strongest bonds, judged by their lengths, form separate MoCl₆ and SeCl₃ groups, and the shortest contact between those is Se–Cl at 2.72 Å.", "The magnetic order is undecided, since the lowest states are too close to rank with confidence.", "Occupations of the d shells' natural orbitals, out of 1 for each spin, with U = 2.7 eV on Mo: Mo, majority 0.98 × 2, 0.46, 0.40, 0.32 and minority 0.38, 0.37, 0.21, 0.15 × 2.", "The electrons with a U may settle in several states, and this is the lowest that a search found in this cell.", "The band gap is direct, at a point near k = (0.67, 0, 0). Both edges of the gap belong to the majority spin. Here k is in the reciprocal axes of the conventional cell.", "The gap in r²SCAN+U+rVV10 may be too narrow, but a U on Mo or W can also open a gap in a crystal that is really a metal."]}, "run_times": {"relaxation_and_ground_state": ["The learned potential PET-MAD, first guess at the structure, which DFT may not use (30 atoms): 14 s on 4 vCPUs (AMD EPYC).", "r²SCAN+U+rVV10 single point, 8 runs (spin-polarised): from 13 s (30 atoms, 9 k-points, light settings) to 45 s (60 atoms, 8 k-points, light settings) on 16 vCPUs, summing to 3.0 min.", "r²SCAN+U+rVV10 single point, 4 runs (30 atoms, 9 k-points, light settings): from 20 s to 42 s (spin-polarised) on 4 vCPUs (AMD EPYC), summing to 2.3 min.", "r²SCAN+U+rVV10 search for the lowest filling of the orbitals (30 atoms, 9 k-points, spin-polarised, light settings): 6.6 min on 16 vCPUs (AMD EPYC).", "r²SCAN+U+rVV10 search for the lowest filling of the orbitals (30 atoms, 9 k-points, spin-polarised, light settings): 95 s on 4 vCPUs (AMD EPYC).", "r²SCAN+U+rVV10 relaxation, 4 runs (spin-polarised): from 46 s (30 atoms, 63 k-points, 2 steps) to 3.7 min (60 atoms, 36 k-points, 2 steps) on 16 vCPUs (AMD EPYC), summing to 6.2 min.", "r²SCAN+U+rVV10 single point with band energies, 3 runs (30 atoms, 72 k-points, spin-polarised): from 62 s (bands at 10 k-points) to 69 s (bands at 42 k-points) on 16 vCPUs, summing to 3.2 min.", "Together these used 5.4 vCPU-hours."]}}